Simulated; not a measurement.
{"material": "amorphous Si₇₈P₂₂ oxide", "family": "silicate glasses and oxynitrides", "design": {"base": "Si", "second": "P", "second_percent": 22, "third": null, "third_percent": 0, "fourth": null, "fourth_percent": 0, "nitrogen": 0}, "nominal_atomic_percent": {"O": 67.85, "P": 7.07, "Si": 25.08}, "method": "The learned potential PET-MAD-S 1.6 cooled 6 melts of about 100 atoms (starting temperature 4400 to 4500 K) at 96 to 99 K/ps, with its pressure corrected to DFT's, to 45% of their starting temperature, and then to 300 K in a few ps. r²SCAN+rVV10 then relaxed each glass's atoms and volume at 0 K. Springs kept the hot anions from pairing. So fast a quench leaves more disorder than a real glass has, and the composition may really crystallise or unmix. VASP then calculated the cells in r²SCAN+rVV10 at one k-point, without spin. A learned potential proposes how the ions follow a strain or a field, and directions in which it slides are pinned. That can leave one cell's modulus a fifth too high. The moduli are Voigt's averages, an upper bound. Neighbours are counted within 1.32 times the cation's usual distance to its three nearest anions, and their means are over the cations. The mean bond length averages each kind of bond's median. The formation energy is from the elements' crystals and molecules, with no correction. The electrons' responses are plain r²SCAN's. The spectrum is of independent electrons on a finer mesh, with the empty bands raised by HSE06's shift. Tauc's line is fitted where α is 30,000 to 200,000 per cm, and no gap is given where it ends well below the cells' lowest transitions. The index is at 633 nm, from ε∞ in a finite field, with that spectrum's dispersion.", "check_against_measurements": {"summary": "Against measurements on dense films and bulk glasses of oxides and oxynitrides, this method's mean error, and its root-mean-square error in a change, were: density 1% low and 5% (45 cases); Young's modulus 18% low and 21% (29 cases); index 1% high and 3% (34 cases); dielectric constant κ 3% low and 37% (76 cases); Tauc gap 13% low and 23% (31 cases, and 1 with no value). Over amorphous materials of all sorts, they were 1% high and 2% for 50 bond lengths, and 1% high and 13% for 53 coordination numbers. No formation energy or thermal conductivity was compared.", "properties": {"density": {"bar": "met", "least_change_taken_as_resolved": "12%"}, "Young's modulus": {"bar": "missed, with an error in a change of 21% (23% among films), against a bar of 11% and 64% for predicting no change", "least_change_taken_as_resolved": "26%"}, "refractive index": {"bar": "missed, with an error in a change of 4.1% among films, against a bar of 3.5% and 19% for predicting no change", "least_change_taken_as_resolved": "7%"}, "dielectric constant κ": {"bar": "missed, with an error in a change of 37% (45% among films), against a bar of 15% and 90% for predicting no change", "least_change_taken_as_resolved": "57%"}, "Tauc gap": {"bar": "missed, with an error in a change of 23%, against a bar of 9% and 39% for predicting no change", "least_change_taken_as_resolved": "26%"}, "mean bond length": {"bar": "missed, with an error in a change of 2.7% among films, against a bar of 2% and 22% for predicting no change", "least_change_taken_as_resolved": "4%"}, "mean coordination number": {"bar": "missed, with an error in a change of 13% (15% among films), against a bar of 10% and 69% for predicting no change", "least_change_taken_as_resolved": "17%"}}}, "density_g_per_cm3": {"mean": 2.326, "standard_error": 0.035, "cells": 6}, "youngs_modulus_gpa": {"mean": 61.251, "standard_error": 2.245, "cells": 6}, "refractive_index": {"mean": 1.479, "standard_error": 0.01, "cells": 4}, "static_dielectric_constant": {"mean": 4.024, "standard_error": 0.135, "cells": 4}, "tauc_gap_ev": {"mean": 7.889, "standard_error": 0.054, "cells": 4}, "mean_coordination": {"mean": 4.031, "standard_error": 0.011, "cells": 6}, "mean_bond_length_angstrom": {"mean": 1.603, "standard_error": 0.002, "cells": 6}, "formation_energy_ev_per_atom": {"mean": -2.797, "standard_error": 0.009, "cells": 6}, "neighbours": {"O": {"P": {"number": 0.415, "median_distance_angstrom": 1.55}, "Si": {"number": 1.496, "median_distance_angstrom": 1.618}}, "P": {"O": {"number": 4.024, "median_distance_angstrom": 1.55}}, "Si": {"O": {"number": 4.033, "median_distance_angstrom": 1.618}}}, "spectrum": {"note": "Near and below the gap it includes the defect states that so fast a quench leaves.", "photon_energy_ev": [6.9, 7.4, 7.9, 8.4, 8.9, 9.4, 9.9, 10.4, 10.9], "epsilon_2": [0.006, 0.021, 0.05, 0.096, 0.195, 0.428, 0.819, 1.116, 1.539]}, "notes_on_the_results": {"remarks": ["HSE06's highest filled and lowest empty levels at Γ, which may be a defect's, lie 6.43, 5.73, 6.47, 5.75 eV apart in the cells. It puts the six levels on each side of the gap 1.14 eV further apart, on average, than r²SCAN does.", "Tauc's line is fitted to the cells' mean r²SCAN spectrum of independent electrons, raised by that much, where α is 30,000 to 200,000 cm⁻¹. α first reaches 10,000 cm⁻¹ at 7.75 eV and 100,000 cm⁻¹ at 9.35 eV.", "The cells' own indices are 1.491, 1.448, 1.490, 1.486, and those cells' mean density is 2.304 g/cm³."]}, "run_times": ["melt and quench on the learned potential PET-MAD-S 1.6, 6 runs (96 to 103 atoms): 3,250 to 7,016 s each on 4 vCPUs (AMD EPYC, Intel Xeon).", "r²SCAN+rVV10 relaxation in VASP, 6 runs (96 to 103 atoms): 324 to 518 s each on 16 vCPUs (AMD EPYC, Intel Xeon).", "r²SCAN response to a field in VASP, 4 runs (96 to 103 atoms): 623 to 1,949 s each on 16 vCPUs (AMD EPYC, Intel Xeon).", "r²SCAN response to a field in VASP (again, by damped steps, as the Born charges had missed their sum rule), 3 runs (99 to 103 atoms): 948 to 2,749 s each on 16 vCPUs (AMD EPYC, Intel Xeon).", "r²SCAN+rVV10 force constants in VASP, 4 runs (96 to 103 atoms): 485 to 705 s each on 16 vCPUs (AMD EPYC, Intel Xeon).", "r²SCAN+rVV10 elastic constants in VASP, 6 runs (96 to 103 atoms): 597 to 1,178 s each on 16 vCPUs (AMD EPYC).", "HSE06 levels in VASP, 4 runs (96 to 103 atoms): 113 to 207 s each on 16 vCPUs (AMD EPYC, Intel Xeon).", "r²SCAN optical spectrum in VASP, 4 runs (96 to 103 atoms): 426 to 812 s each on 16 vCPUs (AMD EPYC, Intel Xeon)."]}